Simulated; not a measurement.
{"formula": "BiPt2O4", "space_group": "I4_1/a", "property": "band gap", "method": {"name": "HSE06, without phonons or spin–orbit coupling, but for the values that name the coupling", "program": "dft", "known_error": "In our tests HSE06 closed several narrow gaps, of up to 0.3 eV, and an optical one of 0.75 eV. A zero can also be false where the real crystal has a lower symmetry."}, "notes": ["The calculation keeps the crystal's symmetry, so it could miss a gap that needs orbitals or charges to order, or atoms to pair."], "caution": "The crystal's structure or ground state is in some doubt; see the notes after the results.", "values": {"band_gap_eV": 0.0, "band_gap_with_spin_orbit_eV": 0.0}, "structure": {"origin_choice": 2, "cell": {"a": 5.921, "c": 10.177}, "sites": [["Bi", "4a", 0, 0.25, 0.125], ["Pt", "8d", 0, 0, 0.5], ["O", "16f", 0.1585, 0.0493, 0.3264]], "relaxed_in": "r²SCAN", "starting_structure": "a calculated one, made by putting other elements into a structure from the Materials Project or the Crystallography Open Database and relaxing it with the learned potential PET-OMat"}, "ground_state": {"method": "r²SCAN", "program": "dft", "energy_above_hull_meV_per_atom": 0, "band_gap_eV": 0.0, "band_gap_with_spin_orbit_eV": 0.0, "magnetic_order": "none"}, "notes_on_the_results": {"notes": ["When HSE06 is made self-consistent with spin–orbit coupling, there is still no gap.", "The remaining notes are on the crystal's structure and ground state.", "Learned potentials relaxed some other structures of this formula and put them higher, and DFT didn't calculate them, so one may still be lower."]}, "run_times": {"this_property": ["HSE06 single point with band energies (14 atoms, 5×5×5 k-mesh, bands at 6 k-points): 56 s on 16 vCPUs (AMD EPYC).", "HSE06 single point (14 atoms, 5×5×5 k-mesh): 25 s on 16 vCPUs (AMD EPYC).", "r²SCAN+SOC single point with band energies (14 atoms, 144 k-points, with a search for the band edges over many further k-points): 17 s on 16 vCPUs (AMD EPYC).", "HSE06+SOC single point with band energies (14 atoms, 5×5×5 k-mesh, bands at 4 k-points): 3.2 min on 32 vCPUs (AMD EPYC).", "Together these used 2.1 vCPU-hours."]}}